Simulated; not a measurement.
{"formula": "KScMo2O8", "space_group": "P-3m1", "property": "refractive index and optical absorption", "method": {"name": "r²SCAN by independent particles, moved to HSE06's gap, without excitons, local fields, phonons or spin–orbit coupling", "program": "dft", "known_error": "In our tests on 54 crystals with direct gaps over 1.2 eV, it missed the refractive index measured below the gap by 3% on average, while Abbe numbers were about a quarter too high, and absorption near the edge was often only half the measured."}, "notes": ["The onsets share the error of HSE06's gap. In our tests on 35 oxides of early transition metals to which it gave over 4 eV, HSE06's gap was always wider than the measured one, mostly an edge of absorption, by 1.0 eV on average.", "The remaining notes are on the crystal's structure and ground state.", "In a wide-gap oxide of Ti, V, Nb, Ta, Mo or W, the gap in r²SCAN is typically 0 to 15% below the measured edge of absorption, by our tests."], "structure": {"cell": {"a": 5.793, "c": 7.171}, "sites": [["K", "1a", 0, 0, 0], ["Sc", "1b", 0, 0, 0.5], ["Mo", "2d", "1/3", "2/3", 0.2441], ["O", "2d", "1/3", "2/3", 0.0042], ["O", "6i", 0.1652, 0.8348, 0.3232]], "relaxed_in": "r²SCAN", "starting_structure": "a calculated one from the Materials Project"}, "values": {"refractive_index_at_long_wavelengths": 1.85, "electronic_permittivity": 3.44, "refractive_index_at_589_nm": 1.9, "refractive_index_at_589_nm_by_polarisation": {"across c": 1.88, "along c": 1.92}, "birefringence_at_long_wavelengths": 0.037, "birefringence_at_589_nm": 0.038, "abbe_number": 28, "onset_of_direct_absorption_at_1_per_μm_eV": 5.35, "onset_above_band_gap_eV": 0.16, "onset_of_direct_absorption_at_10_per_μm_eV": 5.5, "direct_absorption_at_589_nm_per_μm": 0, "efficiency_of_an_ideal_solar_cell_0.5_μm_thick_by_direct_absorption_percent": 0.0}, "ground_state": {"method": "r²SCAN", "program": "dft", "energy_above_hull_meV_per_atom": 0, "magnetic_order": "none"}, "notes_on_the_results": {"notes": ["Every transition is moved up by 1.09 eV, which makes the least direct gap 5.19 eV, as in HSE06. That is also its band gap.", "The transition across r²SCAN's least direct gap, at Γ, is forbidden or nearly so: its Kane energy 2|p|²/m is under 0.01 eV. The first transition at that point whose mean Kane energy is 1 eV or more lies 0.17 eV higher.", "The polarisations' onsets lie close together: their spread, from where one reaches 1 per μm to where all do, is 0.02 eV.", "Up to 12 eV, the mean ε₂, smoothed, has peaks of 6.6 at 6.3 eV, 3.6 at 8.6 eV, 4.2 at 9.7 eV and 3.5 at 10.5 eV."]}, "run_times": {"this_property": ["HSE06 single point with band energies (12 atoms, 36 k-points, bands at 3 k-points): 14 s on 16 vCPUs (AMD EPYC).", "r²SCAN single point with independent-particle optics, 2 runs (12 atoms, 100 k-points): 10 s (1 k-point for the optics, 39 empty bands) and 4.0 min (58 empty bands) on 4 vCPUs (AMD EPYC).", "Together these used 20 vCPU-minutes."]}}